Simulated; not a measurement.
{"formula": "La2Cu2SnGe", "space_group": "P-6m2", "property": "optical response and colour of a metal", "method": {"name": "r²SCAN", "program": "dft", "known_error": "In our tests on 21 metals, its reflectance near 633 nm missed the measured one by 4 percentage points in the median, but by 19 to 28 in copper, TiN and AuAl₂, and in an earlier test by 38 in VN."}, "notes": ["The spectrum is that of independent particles, without local fields or spin–orbit coupling. The free electrons' damping isn't calculated, but taken as 0.1 eV. The transitions between bands are smeared by 0.1 eV, and their lifetimes, which would smooth peaks and dips, are left out.", "A reflectance is a flat surface's at normal incidence, and the colour is that of its mirror reflection in daylight. They and ε are means over polarisations. The film is free-standing and has that mean ε, and the sunlight is AM1.5G. The sphere is far smaller than the wavelength, and a value for a range is a mean over photon energy.", "r²SCAN puts the filled d bands of Cu too high, so any transitions from them begin too low, in a true metal by some tenths of an eV. r²SCAN misplaces the f levels of La, so the transitions from or to them are unreliable.", "The lowest plasmon is taken as the first energy at which ε₁ rises through zero with an ε₂ under 2, or under 5 if that zero is sharp. The strongest peak of energy loss can lie far higher. Over 8 eV ε₁ often grazes zero, so the plasmon can be many eV wide, and another zero could have counted. Its energy hasn't been tested against measurement."], "structure": {"cell": {"a": 4.437, "c": 8.323}, "sites": [["La", "2g", 0, 0, 0.2397], ["Cu", "1c", "1/3", "2/3", 0], ["Cu", "1f", "2/3", "1/3", 0.5], ["Sn", "1d", "1/3", "2/3", 0.5], ["Ge", "1e", "2/3", "1/3", 0]], "relaxed_in": "r²SCAN", "starting_structure": "a calculated one from the Open Quantum Materials Database"}, "values": {"unscreened_plasma_energy_of_free_electrons_eV": 2.02, "least_unscreened_plasma_energy_over_polarisations_eV": 0.82, "polarisation_of_plasmon_and_onset": "across c", "lowest_plasmon_eV": 13.05, "interband_onset_eV": null, "reflectance_percent": {"450 nm": 40, "550 nm": 42, "633 nm": 47, "650 nm": 48}, "permittivity_at_633_nm": {"ε1": 1.7, "ε2": 15}, "interband_ε2": {"0.5 eV": 6.6, "0.75 eV": 17, "1 eV": 32, "1.25 eV": 36, "1.5 eV": 20, "2 eV": 14, "3 eV": 12, "5 eV": 9.1}, "colour_CIELAB": {"L*": 71, "a*": 3, "b*": 3, "C*": 4}, "sunlight_absorbed_by_an_opaque_piece_percent": 51, "daylight_through_a_10_nm_film_percent": 34, "width_of_hyperbolic_range_eV": 0.0, "absorption_of_a_small_sphere_in_water_um2_per_um3": {"400 to 700 nm": 16, "700 to 1350 nm": 5.3}, "mean_interband_ε2_from_800_to_2500_nm": 24}, "ground_state": {"method": "r²SCAN", "program": "dft", "energy_above_hull_meV_per_atom": 18, "magnetic_order": "none"}, "notes_on_the_results": {"notes": ["The free electrons' plasma energy is 2.02 eV (2.4 across c and 0.8 along c). The plasmon is given for light polarised across c, where the crystal conducts best. That polarisation's ε₁ first rises through zero at 0.46 eV, but with an ε₂ of 11 that is too damped to count as a plasmon. The lowest zero that is sharp, or has little loss, is the plasmon at 13.05 eV.", "Up to 8 eV, the mean ε₂ of the transitions between bands has local peaks of 38 at 1.2 eV and 11 at 4.6 eV. For light polarised across c, the ε₂ of the transitions between bands is already over 1 at 0.3 eV, the lowest energy that is looked at, so no onset is given. A clear window, in which it stays under 1 just above the plasmon, is looked for only where the plasmon lies under 5 eV.", "The absorption of a small sphere of it in water has no strong, clear peak between 0.5 and 5 eV, but rises to 54 μm² per μm³ by 5 eV. The sphere's plasmon needs ε₁ near −3.5 and a small ε₂.", "From 4.56 eV to 5.23 eV, ε₁ is negative for one polarisation and positive for another, and that is the widest of several such stretches. But to count as hyperbolic it has to be larger in size than ε₂ in both, and no such range is 0.05 eV wide. Within that stretch it comes nearest at 4.65 eV, where ε is 1.2 + 9.9i across c and −1.5 + 12i along c."]}, "run_times": {"this_property": ["r²SCAN single point with independent-particle optics (6 atoms, 600 k-points, 110 bands, k·p interpolation between the k-points): 92 s on 4 vCPUs (AMD EPYC)."]}}